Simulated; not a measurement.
{"formula": "Mg2Rh4Zn2B", "space_group": "I4/mmm", "property": "relaxed structure and formation energy", "method": {"name": "r²SCAN", "program": "dft", "known_error": "On alloys and other crystals with few anions or none in our tests, it missed measured formation enthalpies by 0.05 eV per atom and volumes by 1.5% on average. Its competing phases and elements may have used any of our builds. Put on one zero, their energies agreed within 0.13 meV per atom in nine of ten, but about one magnetic run in fifty ended in another state."}, "notes": ["A learned potential took the relaxation's first steps, and DFT finished it. No distortion of lower symmetry was looked for, except any that an order of spins or orbitals brings, so the crystal may be unstable against one.", "The hull is built from a list of measured and predicted phases of these elements, in the same method. Most of those were relaxed by a learned potential and then loosely by DFT, which in a few left the potential's cell as it was.", "In our tests the cohesive energies of 22 transition metals missed by 0.4 eV per atom on average, and a compound carries its elements' errors in proportion.", "The states at the Fermi level are averaged over about 0.1 eV.", "Our list of phases has no other structure of this formula, so none was compared."], "structure": {"cell": {"a": 5.764, "c": 7.385}, "sites": [["Mg", "4d", 0, 0.5, 0.25], ["Rh", "8h", 0.2493, 0.2493, 0], ["Zn", "4e", 0, 0, 0.2845], ["B", "2a", 0, 0, 0]], "relaxed_in": "r²SCAN", "before_relaxation": {"source": "a calculated one from the Alexandria database", "space_group": "I4/mmm", "cell": {"a": 5.782, "c": 7.575}, "sites": [["Mg", "4d", 0, 0.5, 0.25], ["Rh", "8h", 0.2508, 0.2508, 0], ["Zn", "4e", 0, 0, 0.2809], ["B", "2a", 0, 0, 0]]}}, "values": {"formation_energy_eV_per_atom": -0.478, "energy_above_hull_meV_per_atom": 74, "cohesive_energy_eV_per_atom": 4.29, "band_gap_eV": 0.0, "states_at_fermi_level_per_eV_per_atom": 0.28, "unenhanced_sommerfeld_coefficient_mJ_per_K2_per_mol_of_atoms": 0.67, "density_g_per_cm3": 8.14, "volume_Å3_per_atom": 13.63, "magnetic_order": "none", "dimensions_of_bonding": 3, "is_polar": false, "nearest_neighbours_Å": {"Rh–B": 2.03, "Zn–B": 2.1, "Mg–Rh": 2.75}, "neighbours": {"Mg": "8 Rh at 2.75 Å and 4 Zn at 2.89 Å [cuboctahedron]", "Rh": "1 B at 2.03 Å, 4 Zn (2 at 2.59 and 2 at 2.92 Å), 4 Mg at 2.75 Å and 4 Rh (2 at 2.87 and 2 at 2.89 Å)", "Zn": "1 B at 2.10 Å, 8 Rh (4 at 2.59 and 4 at 2.92 Å) and 4 Mg at 2.89 Å", "B": "4 Rh at 2.03 Å and 2 Zn at 2.10 Å [BRh₄Zn₂ octahedron]"}, "shortest_distances_of_other_pairs_Å": {"Zn–Zn": 3.18, "Mg–Mg": 3.69}, "lowest_mixture_of_other_formulas": [{"formula": "Mg2Rh5ZnB2", "space_group": "P4/mbm", "share_of_atoms": 0.556, "formation_energy_eV_per_atom": -0.629, "structure_is_from": "Alexandria"}, {"formula": "MgRh3Zn4", "space_group": "P4/mmm", "share_of_atoms": 0.284, "formation_energy_eV_per_atom": -0.454, "structure_is_from": "Alexandria"}, {"formula": "Mg6Rh5Zn", "space_group": "Immm", "share_of_atoms": 0.133, "formation_energy_eV_per_atom": -0.474, "structure_is_from": "Alexandria"}, {"formula": "Mg2RhZn3", "space_group": "R-3m", "share_of_atoms": 0.027, "formation_energy_eV_per_atom": -0.399, "structure_is_from": "Alexandria"}], "energy_above_that_mixture_meV_per_atom": 74}, "notes_on_the_results": {"notes": ["The formation energy is relative to hcp Mg, fcc Rh, hcp Zn and α-rhombohedral B.", "No lower state came from starting with parallel spins."]}, "run_times": {"relaxation_and_ground_state": ["The learned potential PET-MAD, first guess at the structure, which DFT may not use (9 atoms): 13 s on 4 vCPUs (AMD EPYC).", "r²SCAN single point, 5 runs (9 atoms): from 5 s (7×7×7 k-mesh, light settings) to 13 s (9×9×9 k-mesh) on 4 vCPUs (AMD EPYC), summing to 47 s.", "r²SCAN relaxation (9 atoms, 7×7×7 k-mesh, 6 steps): 15 s on 4 vCPUs (AMD EPYC).", "r²SCAN single point with band energies (9 atoms, 7×7×7 k-mesh, bands at 163 k-points): 19 s on 4 vCPUs (AMD EPYC).", "Together these used 6.3 vCPU-minutes."]}}